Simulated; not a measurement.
{"material": "amorphous Si₈₁Ca₁₉ oxynitride with 57% N", "family": "silicate glasses and oxynitrides", "design": {"base": "Si", "second": "Ca", "second_percent": 19, "third": null, "third_percent": 0, "fourth": null, "fourth_percent": 0, "nitrogen": 57}, "nominal_atomic_percent": {"Ca": 7.89, "N": 33.33, "O": 25.15, "Si": 33.63}, "method": "One cell of this glass, which learned potentials quenched from the melt and DFT then relaxed. One cell's values scatter about the glass's. Springs kept the hot anions from pairing. So fast a quench leaves more disorder than a real glass has, and the composition may really crystallise or unmix. VASP then calculated the cells in r²SCAN+rVV10 at one k-point, without spin. A cell counts as relaxed if no force is over 0.15 eV/Å. A learned potential proposes how the ions follow a strain or a field, and directions in which it slides are pinned. That can leave one cell's modulus a fifth too high. The moduli are Voigt's averages, an upper bound. Neighbours are counted within 1.32 times the cation's usual distance to its three nearest anions, and their means are over the cations. The mean bond length averages each kind of bond's median. The formation energy is from the elements' crystals and molecules, whose runs had their own cutoff and k-meshes, with no correction. The electrons' responses are plain r²SCAN's. The spectrum is of independent electrons on a finer mesh, with the empty bands raised by HSE06's shift. Tauc's line is fitted where α is 30,000 to 200,000 per cm, and no gap is given where it ends well below the cells' lowest transitions. The index is at 633 nm, from ε∞ in a finite field, with that spectrum's dispersion.", "check_against_measurements": {"summary": "Against measurements on dense films and bulk glasses of oxides and oxynitrides, this method's mean error, and its root-mean-square error in a change, were: density 1% low and 5% (45 cases); Young's modulus 18% low and 21% (29 cases); index 1% high and 3% (34 cases); dielectric constant κ 3% low and 37% (76 cases); Tauc gap 13% low and 23% (31 cases, and 1 with no value). Over amorphous materials of all sorts, they were 1% high and 2% for 50 bond lengths, and 1% high and 13% for 53 coordination numbers. No formation energy or thermal conductivity was compared.", "properties": {"density": {"bar": "met", "least_change_taken_as_resolved": "12%"}, "Young's modulus": {"bar": "missed, with an error in a change of 21% (23% among films), against a bar of 11% and 64% for predicting no change", "least_change_taken_as_resolved": "26%"}, "refractive index": {"bar": "missed, with an error in a change of 4.1% among films, against a bar of 3.5% and 19% for predicting no change", "least_change_taken_as_resolved": "7%"}, "dielectric constant κ": {"bar": "missed, with an error in a change of 37% (45% among films), against a bar of 15% and 90% for predicting no change", "least_change_taken_as_resolved": "57%"}, "Tauc gap": {"bar": "missed, with an error in a change of 23%, against a bar of 9% and 39% for predicting no change", "least_change_taken_as_resolved": "26%"}, "mean bond length": {"bar": "missed, with an error in a change of 2.7% among films, against a bar of 2% and 22% for predicting no change", "least_change_taken_as_resolved": "4%"}, "mean coordination number": {"bar": "missed, with an error in a change of 13% (15% among films), against a bar of 10% and 69% for predicting no change", "least_change_taken_as_resolved": "17%"}}}, "atoms_in_the_cell": {"Ca": 8, "N": 34, "O": 25, "Si": 34}, "density_g_per_cm3": 2.918, "youngs_modulus_gpa": 148.756, "mean_coordination": 4.381, "mean_bond_length_angstrom": 1.907, "formation_energy_ev_per_atom": -1.936, "static_dielectric_constant": 9.235, "refractive_index": 1.855, "tauc_gap_ev": 4.957, "bulk_modulus_gpa": 114.903, "shear_modulus_gpa": 57.917, "electronic_dielectric_constant": 3.355, "hse06_gap_between_levels_at_gamma_ev": 3.775, "failures": [], "structure_from_the_learned_potential": {"cubic_cell_side_angstrom": 10.7, "positions_angstrom": {"Ca": [[3.684, 6.11, 5.355], [5.771, 2.435, 5.107], [5.962, 8.868, 3.889], [4.01, 3.497, 0.279], [1.073, 2.937, 6.865], [8.394, 0.249, 4.343], [8.13, 8.465, 10.356], [8.622, 0.506, 7.648]], "N": [[1.564, 7.184, 0.48], [4.085, 10.14, 7.112], [3.369, 9.989, 3.784], [9.135, 5.45, 8.646], [9.793, 4.817, 5.702], [3.742, 4.718, 3.565], [10.357, 7.341, 6.936], [2.714, 7.332, 7.358], [7.907, 3.842, 1.401], [5.76, 1.431, 8.562], [0.009, 4.913, 0.405], [3.707, 8.746, 1.064], [7.859, 2.785, 6.983], [0.478, 5.532, 2.822], [10.11, 2.999, 2.793], [1.969, 3.186, 1.945], [10.015, 7.835, 1.391], [0.908, 0.792, 3.251], [3.917, 2.043, 3.753], [4.138, 10.568, 9.673], [1.513, 8.792, 2.674], [5.952, 8.241, 6.142], [8.592, 1.963, 9.981], [9.966, 7.449, 4.326], [1.388, 9.844, 10.66], [3.039, 0.76, 1.4], [6.787, 10.247, 0.186], [4.187, 7.364, 3.358], [3.636, 4.737, 9.061], [3.019, 2.142, 8.061], [8.017, 1.199, 2.282], [6.779, 3.995, 9.452], [9.98, 1.948, 5.443], [7.754, 3.194, 4.235]], "O": [[1.571, 9.666, 8.02], [6.553, 9.75, 8.259], [2.894, 4.344, 6.523], [0.969, 9.396, 5.273], [5.949, 5.548, 2.23], [6.919, 6.92, 8.711], [5.512, 0.16, 2.504], [1.362, 6.131, 5.439], [8.049, 8.95, 3.087], [0.061, 0.842, 8.779], [0.44, 1.665, 0.508], [9.801, 9.235, 9.212], [5.275, 3.502, 7.136], [1.525, 3.139, 4.525], [3.977, 7.385, 9.569], [9.144, 9.632, 6.008], [0.977, 5.501, 8.284], [6.078, 2.099, 0.614], [7.699, 6.227, 6.441], [6.374, 0.153, 5.672], [0.147, 3.268, 9.072], [5.055, 6.131, 7.288], [3.796, 5.876, 1.04], [7.617, 6.158, 0.205], [8.331, 6.291, 2.687]], "Si": [[8.371, 2.787, 2.716], [4.397, 5.863, 2.6], [2.902, 9.022, 7.482], [0.228, 2.183, 4.081], [1.172, 6.566, 7.048], [5.93, 10.667, 9.546], [3.857, 6.241, 8.411], [1.587, 10.018, 3.871], [5.792, 9.776, 6.739], [4.073, 0.913, 8.28], [1.517, 1.51, 1.716], [8.764, 3.221, 5.596], [2.878, 3.32, 3.514], [6.703, 0.7, 1.42], [0.305, 6.358, 1.291], [3.987, 0.656, 2.904], [3.254, 8.591, 2.737], [10.221, 1.957, 9.888], [0.43, 4.03, 1.928], [0.004, 5.866, 4.48], [3.704, 3.669, 7.726], [10.59, 4.847, 9.365], [7.442, 2.923, 0.014], [9.063, 7.74, 2.903], [0.473, 10.0, 9.206], [6.438, 7.003, 7.108], [6.561, 2.929, 8.021], [7.566, 5.531, 9.381], [3.266, 7.246, 0.329], [10.226, 8.535, 5.649], [9.228, 5.945, 6.93], [0.868, 8.649, 1.106], [3.125, 10.175, 0.266], [7.439, 5.421, 1.679]]}}, "structure_relaxed_by_dft": {"cubic_cell_side_angstrom": 10.698, "positions_angstrom": {"Ca": [[3.682, 6.12, 5.356], [5.769, 2.467, 5.094], [5.952, 8.884, 3.9], [4.047, 3.504, 0.289], [1.061, 2.96, 6.865], [8.383, 0.252, 4.354], [8.117, 8.469, 10.34], [8.628, 0.511, 7.648]], "N": [[1.564, 7.182, 0.48], [4.077, 10.139, 7.101], [3.383, 9.982, 3.789], [9.134, 5.456, 8.649], [9.794, 4.821, 5.705], [3.735, 4.724, 3.58], [10.363, 7.335, 6.933], [2.711, 7.319, 7.365], [7.925, 3.847, 1.396], [5.756, 1.437, 8.561], [0.011, 4.907, 0.407], [3.708, 8.74, 1.06], [7.849, 2.792, 6.975], [0.453, 5.527, 2.823], [10.112, 2.987, 2.802], [1.973, 3.183, 1.952], [10.011, 7.836, 1.395], [0.915, 0.783, 3.257], [3.936, 2.048, 3.731], [4.138, 10.575, 9.669], [1.518, 8.797, 2.67], [5.945, 8.235, 6.137], [8.592, 1.952, 9.978], [9.967, 7.461, 4.324], [1.381, 9.843, 10.651], [3.042, 0.752, 1.403], [6.787, 10.251, 0.184], [4.202, 7.361, 3.352], [3.642, 4.72, 9.071], [3.004, 2.132, 8.023], [8.006, 1.205, 2.299], [6.779, 3.997, 9.447], [9.976, 1.953, 5.45], [7.755, 3.206, 4.233]], "O": [[1.559, 9.659, 8.007], [6.55, 9.756, 8.251], [2.875, 4.376, 6.545], [0.995, 9.385, 5.286], [5.943, 5.52, 2.222], [6.917, 6.927, 8.713], [5.518, 0.151, 2.501], [1.365, 6.14, 5.424], [8.045, 8.967, 3.091], [0.065, 0.842, 8.775], [0.445, 1.661, 0.508], [9.787, 9.239, 9.201], [5.258, 3.494, 7.131], [1.539, 3.119, 4.533], [3.988, 7.369, 9.568], [9.162, 9.644, 6.009], [0.973, 5.482, 8.279], [6.091, 2.105, 0.619], [7.696, 6.223, 6.447], [6.369, 0.15, 5.664], [0.143, 3.262, 9.07], [5.057, 6.122, 7.296], [3.792, 5.867, 1.043], [7.61, 6.164, 0.208], [8.31, 6.308, 2.7]], "Si": [[8.372, 2.792, 2.717], [4.398, 5.855, 2.599], [2.883, 9.019, 7.435], [0.231, 2.169, 4.089], [1.177, 6.549, 7.045], [5.923, 10.672, 9.547], [3.847, 6.224, 8.411], [1.599, 10.009, 3.871], [5.779, 9.771, 6.736], [4.061, 0.906, 8.263], [1.525, 1.505, 1.717], [8.762, 3.232, 5.595], [2.883, 3.318, 3.513], [6.707, 0.698, 1.421], [0.301, 6.355, 1.288], [3.994, 0.648, 2.902], [3.259, 8.586, 2.733], [10.224, 1.952, 9.888], [0.43, 4.024, 1.941], [10.694, 5.873, 4.482], [3.69, 3.662, 7.732], [10.586, 4.842, 9.367], [7.454, 2.929, 0.01], [9.06, 7.751, 2.905], [0.474, 9.994, 9.198], [6.433, 7.002, 7.111], [6.552, 2.928, 8.014], [7.563, 5.533, 9.38], [3.267, 7.241, 0.326], [10.236, 8.531, 5.655], [9.23, 5.95, 6.934], [0.867, 8.651, 1.104], [3.124, 10.17, 0.26], [7.442, 5.422, 1.683]]}}, "run_times": ["melt and quench on the learned potential PET-MAD-S 1.6 (with VASP's single points, to correct its pressure), 6 runs (99 to 104 atoms): 3,250 to 8,914 s each on 4 vCPUs (AMD EPYC, Intel Xeon).", "r²SCAN+rVV10 relaxation in VASP, 6 runs (99 to 104 atoms): 212 to 688 s each on 16 vCPUs (AMD EPYC, Intel Xeon).", "r²SCAN response to a field in VASP, 4 runs (101 to 104 atoms): 984 to 1,497 s each on 16 vCPUs (AMD EPYC, Intel Xeon).", "r²SCAN+rVV10 force constants in VASP, 4 runs (101 to 104 atoms): 544 to 842 s each on 16 vCPUs (AMD EPYC).", "r²SCAN+rVV10 elastic constants in VASP, 6 runs (99 to 104 atoms): 649 to 1,099 s each on 16 vCPUs (AMD EPYC).", "HSE06 levels in VASP, 4 runs (101 to 104 atoms): 145 to 212 s each on 16 vCPUs (AMD EPYC).", "r²SCAN optical spectrum in VASP, 4 runs (101 to 104 atoms): 595 to 949 s each on 16 vCPUs (AMD EPYC)."]}